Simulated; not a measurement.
{"formula": "V3Te", "space_group": "Pm-3n", "property": "surface energy and work function", "of": {"face": "(1 1 0)", "termination": "half a plane of Te, with V at 0.86 Å beneath it as cut"}, "method": {"name": "r²SCAN on a slab", "program": "dft", "known_error": "In our r²SCAN tests, work functions were 0.2 eV too low on average and up to 0.7 (37 faces of 16 crystals), and five elements' mean surface energies within 21% of measurement; compounds' are untested."}, "notes": ["The surface stress is rough: in our test on one face of a metal, it went from 0.8 to 1.9 N/m with the mesh and the thickness.", "The cut leaves half of one plane on each side, and a face that ends in a whole plane can have very different values.", "The slab is bare and stoichiometric. A learned potential (PET-OMat) chose its cut and starting positions, from which r²SCAN relaxed it. A reconstruction may have been missed, and no other thickness was tried.", "The values leave out spin–orbit coupling."], "structure": {"cell": {"a": 4.882}, "sites": [["V", "6c", 0.25, 0, 0.5], ["Te", "2a", 0, 0, 0]], "relaxed_in": "r²SCAN", "starting_structure": "a calculated one from the Alexandria database", "slab": {"atoms": 24, "thickness_A": 10.4, "surface_cell": {"a": 4.88, "b": 6.9, "gamma": 90.0}}}, "values": {"surface_energy_J_per_m2": 1.73, "work_function_eV": 4.0, "tensile_surface_stress_averaged_over_directions_N_per_m": 3.5, "outer_atoms_move_out_from_slab_middle_A": {"Te": 0.1}}, "ground_state": {"method": "r²SCAN", "program": "dft", "energy_above_hull_meV_per_atom": 130, "magnetic_order": "none"}, "notes_on_the_results": {"notes": ["The cut breaks 35.6 V–Te (2.73 Å) and 29.7 V–V (2.44 to 2.99 Å) bonds per nm², for the two new faces together.", "Another cut of this face gives 1.77 J/m², as the mean of its two sides."]}, "run_times": {"this_property": ["The learned potential PET-OMat, first guess at the structure, which DFT may not use (8 atoms): 7 s on 4 vCPUs (AMD EPYC).", "The learned potential PET-OMat, screening and relaxations of candidate slabs, 3 runs (at most 112 atoms): from 54 s (1 face) to 1.9 min (8 faces) on 16 vCPUs, summing to 3.9 min.", "r²SCAN relaxation in a fixed cell, 2 runs (24 atoms, 48 k-points, cell with vacuum): 75 s (5 steps) and 3.3 min (6 steps) on 4 vCPUs.", "r²SCAN single point, 4 runs: from 30 s (16 atoms, 896 k-points) to 4.1 min (24 atoms, 96 k-points, cell with vacuum) on 4 vCPUs, summing to 9.8 min.", "r²SCAN relaxation in a fixed cell, 4 runs (cell with vacuum): from 32 s (32 atoms, 36 k-points, 5 steps) to 3.6 min (64 atoms, 24 k-points, 7 steps) on 16 vCPUs (AMD EPYC), summing to 6.5 min.", "r²SCAN single point, 5 runs: from 25 s (32 atoms, 64 k-points, cell with vacuum) to 2.2 min (64 atoms, 40 k-points, cell with vacuum) on 16 vCPUs (AMD EPYC), summing to 5.2 min.", "r²SCAN single point, 2 runs (8 atoms): 29 s (2,016 k-points) and 49 s (1,472 k-points) on 4 vCPUs (AMD EPYC).", "Together these used 5.2 vCPU-hours.", "These runs were for 6 cuts of its faces together."]}}